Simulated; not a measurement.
{"formula": "VO(SO4)·5H2O", "space_group": "Pmn2_1", "property": "band gap", "method": {"name": "HSE06, without phonons or spin–orbit coupling", "program": "dft", "known_error": "In our tests on seven magnetic oxides of Ti or V, HSE06's gap was 0.9 to 2.2 eV wider than the measured one."}, "notes": ["The least direct gap is taken within one spin.", "HSE06's band edges were sought on its k-mesh, at points where the ground state's bands lie at or near their edges, and where its own levels pointed to a narrower gap. So a place that symmetry doesn't fix is usually taken from those bands, and is only rough.", "Excitations within a partly filled d shell can absorb light far below this gap.", "Coordinates of k are in the reciprocal axes of the conventional cell.", "The remaining notes are on the crystal's structure and ground state.", "r²SCAN+U+rVV10 can choose the wrong magnetic order, or give one to a crystal that really has none.", "A U can give moments to a compound with one d electron that really has none, as it does the metal SrVO₃, and VO₂, whose ions really pair."], "caution": "The crystal's structure or ground state is in some doubt; see the notes after the results.", "structure": {"cell": {"a": 7.227, "b": 9.188, "c": 5.984}, "sites": [["V", "2a", 0, 0.2135, -0.0122], ["H", "4b", 0.1084, 0.3193, 0.4061], ["H", "4b", 0.1562, 0.989, 0.1863], ["H", "4b", 0.1783, 0.4658, 0.989], ["H", "4b", 0.19, 0.8821, 0.6889], ["H", "4b", 0.2378, 0.6396, 0.3048], ["S", "2a", 0, 0.741, 0.0248], ["O", "2a", 0, 0.1628, 0.7338], ["O", "2a", 0, 0.3332, 0.3114], ["O", "2a", 0, 0.8193, 0.8099], ["O", "2a", 0, 0.8418, 0.2163], ["O", "4b", 0.1676, 0.6466, 0.0387], ["O", "4b", 0.1935, 0.0824, 0.1209], ["O", "4b", 0.2058, 0.3631, 0.9552]], "relaxed_in": "r²SCAN+U+rVV10 (U = 1 eV on V)", "starting_structure": "a calculated one from the Materials Project"}, "values": {"band_gap_eV": 4.88, "gap_type": "indirect, but nearly direct", "valence_top_at": "zone-boundary point k = (0.5, 0.5, 0.5)", "conduction_bottom_at": "near k = (0.28, 0.5, 0)", "least_direct_gap_eV": 4.9, "least_direct_gap_at": "zone-boundary point k = (0.5, 0.5, 0.5)", "sizes_of_the_largest_moments_within_atomic_spheres_μB": {"V": 0.72, "O": 0.12}}, "ground_state": {"method": "r²SCAN+U+rVV10", "program": "dft", "energy_above_hull_meV_per_atom": 1, "band_gap_eV": 3.15, "magnetic_order": "ferromagnetic", "kind_of_order_is_decided_in_this_method": false}, "notes_on_the_results": {"notes": ["Both edges belong to the majority spin.", "The remaining notes are on the crystal's structure and ground state.", "The magnetic order is undecided, since the lowest states are too close to rank with confidence."]}, "run_times": {"this_property": ["HSE06 single point with band energies (44 atoms, 18 k-points, bands at 8 k-points, spin-polarised): 71 s on 16 vCPUs (AMD EPYC)."]}}